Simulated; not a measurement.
{"formula": "Sr3ZnTc2O9", "space_group": "P-3m1", "property": "effective masses", "method": {"name": "r²SCAN without spin–orbit coupling or phonons, as the bare bands' conductivity masses, averaged over each edge's carriers at 300 K", "program": "The DFT code and BoltzTraP2 26.3.1", "known_error": "We have no test on magnets, whose masses depend strongly on the functional."}, "notes": ["A carrier's mass is the harmonic mean over directions.", "The distance to the next band is the least at one k-point, among the states within 0.1 eV of the edge.", "The masses are averaged over magnetic domains.", "The moments are held in their order, which a real crystal may have lost at 300 K. Another order, even of nearly the same energy, can halve or double a heavy mass.", "The remaining notes are on the crystal's structure and ground state.", "r²SCAN can choose the wrong magnetic order, or give one to a crystal that really has none."], "caution": "Some of these results are doubtful; see the notes after them.", "structure": {"cell": {"a": 5.583, "c": 6.859}, "sites": [["Sr", "1a", 0, 0, 0], ["Sr", "2d", "1/3", "2/3", 0.3446], ["Zn", "1b", 0, 0, 0.5], ["Tc", "2d", "1/3", "2/3", 0.8324], ["O", "3e", 0.5, 0, 0], ["O", "6i", 0.1715, 0.8285, 0.6749]], "relaxed_in": "r²SCAN", "starting_structure": "a calculated one from the Alexandria database"}, "values": {"electron_mass_mₑ": 1.7, "electron_masses_by_direction_mₑ": {"in the ab plane": 2.0, "along c": 1.2}, "electron_density_of_states_mass_mₑ": 4.9, "effective_density_of_conduction_states_at_300_K_per_cm3": 2.7e+20, "distance_to_the_next_conduction_band_of_its_spin_eV": 0.01, "hole_mass_mₑ": 2.7, "hole_masses_by_direction_mₑ": {"in the ab plane": 1.9, "along c": 10}, "hole_density_of_states_mass_mₑ": 8.2, "effective_density_of_valence_states_at_300_K_per_cm3": 5.9e+20, "distance_to_the_next_valence_band_of_its_spin_eV": 0.01}, "ground_state": {"method": "r²SCAN", "program": "dft", "energy_above_hull_meV_per_atom": 3, "magnetic_order": "antiferromagnetic", "kind_of_order_is_decided_in_this_method": false}, "notes_on_the_results": {"notes": ["The gap of these bands, 0.12 eV, is well under HSE06's, 1.38, but HSE06 can overstate the gaps of such compounds, so either may be the nearer.", "The real crystal may be a metal, without these band edges.", "The magnetic cell is twice as large as the crystal's primitive cell. That folds the bands, so the next band can be the same one, brought from another wavevector.", "The remaining notes are on the crystal's structure and ground state.", "The magnetic order is in doubt, since the runs that ranked the orders may have filled the orbitals differently.", "In its magnetic order, a distortion strains the crystal by up to 1.8% and shifts atoms by up to 0.03 Å, which is averaged out in the structure that is given.", "Without a U, the gap in r²SCAN of a compound with moments on an open d shell can be several times too narrow."]}, "run_times": {"this_property": ["r²SCAN single point with band energies, 7 runs (30 atoms, 120 k-points, spin-polarised): from 38 s (bands at 1 k-point) to 6.3 min (bands at 320 k-points) on 16 vCPUs, summing to 16 min.", "BoltzTraP2, band interpolation and Boltzmann transport (30 atoms, 12 bands, 816 irreducible k-points): 28 s on 4 vCPUs (AMD EPYC).", "Together these used 4.2 vCPU-hours."]}}